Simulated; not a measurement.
{"formula": "CaCuAs2O7", "space_group": "P2_1/c", "property": "magnetic ground state among collinear orders", "method": {"name": "r²SCAN", "program": "dft", "known_error": "On insulators without a U in our tests, it told rightly whether a magnet has a net moment or is an antiferromagnet in 124 of 135, missed measured ordered moments by 0.4 μB on average, and gave an order to 9 of 22 that really have none. Its competing phases and elements may have used one too. Put on one zero, their energies agreed within 0.13 meV per atom in nine of ten, but about one magnetic run in fifty ended in another state."}, "notes": ["The moments are spins alone, and a site's is that within a sphere whose radius is about 0.4 of its atom's shortest bond.", "A label such as O1 counts that element's sites, in the structure's order."], "caution": "Some of these results are doubtful; see the notes after them.", "values": {"magnetic_order": "antiferromagnetic", "kind_of_order_is_decided_in_this_method": true, "net_moment_μB_per_formula_unit": 0.0, "site_moments_μB": {"Cu": [0.7, -0.7], "O1": [0.06, -0.06], "O3": [0.05, -0.05], "O5": [0.04, -0.04], "O6": [0.05, -0.05]}, "list_of_orders": [{"order": "the ground state's order (spins opposed in all of the Cu–Cu pairs at 4.45 Å, all at 5.35 Å and all at 5.37 Å)", "energy_meV_per_magnetic_atom": -13.3}, {"order": "spins opposed in none of the Cu–Cu pairs at 4.45 Å, none at 5.35 Å and all at 5.37 Å", "energy_meV_per_magnetic_atom": -13.0}, {"order": "spins opposed in all of the Cu–Cu pairs at 4.45 Å, none at 5.35 Å and none at 5.37 Å", "energy_meV_per_magnetic_atom": -9.4}, {"order": "spins opposed in none of the Cu–Cu pairs at 4.45 Å, all at 5.35 Å and none at 5.37 Å", "energy_meV_per_magnetic_atom": -9.1}, {"order": "parallel spins", "energy_meV_per_magnetic_atom": 0}]}, "structure": {"cell": {"a": 7.224, "b": 8.934, "c": 9.268, "beta": 109.42}, "sites": [["Ca", "4e", 0.2487, 0.0659, 0.4428], ["Cu", "4e", 0.2158, 0.0516, 0.8186], ["As", "4e", 0.0221, 0.6992, 0.4554], ["As", "4e", 0.4193, 0.7389, 0.7353], ["O", "4e", 0.0048, 0.5886, 0.3052], ["O", "4e", 0.0103, 0.6196, 0.915], ["O", "4e", 0.1532, 0.1781, 0.9645], ["O", "4e", 0.249, 0.6406, 0.5827], ["O", "4e", 0.3487, 0.5809, 0.2166], ["O", "4e", 0.3672, 0.2294, 0.7995], ["O", "4e", 0.4259, 0.644, 0.8916]], "relaxed_in": "r²SCAN", "starting_structure": "a measured one from the Crystallography Open Database"}, "ground_state": {"method": "r²SCAN", "program": "dft", "energy_above_hull_meV_per_atom": 18}, "notes_on_the_results": {"notes": ["By their coarse meshes of k-points, the list's energies can be several meV off.", "Spins are opposed in all of the Cu–Cu pairs at 4.45 Å and in all at 5.35 Å. The spins form alternating (100) layers, 2.9 to 3.9 Å apart.", "This is the lowest state found from 14 collinear starts. The list's distances and energies, per Cu, are from rougher runs with fewer k-points, on the structure relaxed from parallel spins. With the full k-points, and relaxed only where that promised a gain, this state lies 13.3 meV per Cu below parallel spins. Relaxing this order promised next to no gain, so its structure is the one to which the parallel start relaxed. The list leaves out further states, from −8.6 up.", "Without a U, the gap in r²SCAN of a compound with moments on an open d shell can be several times too narrow."]}}